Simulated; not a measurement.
{"series": "Reduction of M(V) with only water's ligands, at a net charge of 0, to M(IV), with a proton for each electron", "what_changes": "the element M", "about": "These values are gathered from the members' own records, and the series may have further members that aren't given here. A pair of members is compared in the methods that have both. The methods disagree on it if two put it in opposite orders, each by more than any stated margin, and it's otherwise too close to tell if one is within that margin. Signs are counted likewise. A percentage is null where the mean size is within the margin. Agreement between methods doesn't show that they're right.", "quantities": [{"quantity": "standard potential against the hydrogen electrode, in V, with 12 outer waters", "methods_and_checks": ["Single points in def2-TZVPD and SMD water, with any CCSD(T) in a local approximation (DLPNO) and near its basis limit, on B3LYP-D4's structures and vibrations of the lowest forms that a learned potential proposed, at 25 °C. Any CCSD(T) has ωB97M-V's outer waters. All methods share their arrangements, which scatter by about 6 kJ/mol a solute, so small differences between members may be chance. Against 76 potentials that were measured, or follow from measured constants, ωB97M-V's values with 12 outer waters were 0.20 V off on average (34% of their mean size), with a mean error of +0.12. The other methods' average misses were: PBE0-D3(BJ) 0.19, r²SCAN-D4 0.31, CCSD(T) 0.08 (on 12). Between like-charged cases that differ only in the ion or the ligand, the 104 changes were off by 35% of their measured mean size, and 96% of the 83 of 0.2 V or more had the right sign. Within one oxidation state, the 46 changes were off by 14% of their measured mean size, and 100% of the 35 of 0.2 V or more had the right sign. The check of ωB97M-V, whose marks were 0.3 V, 50% and 85%, was passed."], "members": [{"member": "V", "note": "[VO(OH)₃] + H₂O + H⁺ + e⁻ ⇌ [VO(OH)₂(H₂O)₂].", "ωB97M-V": 0.92, "PBE0-D3(BJ)": 0.68, "r²SCAN-D4": 0.14}, {"member": "Mo", "note": "[MoO(OH)₃(H₂O)] + H₂O + H⁺ + e⁻ ⇌ [Mo(OH)₄(H₂O)₂].", "ωB97M-V": -0.16, "PBE0-D3(BJ)": -0.37, "r²SCAN-D4": -0.54}, {"member": "W", "note": "[WO(OH)₃(H₂O)₂] + H⁺ + e⁻ ⇌ [W(OH)₄(H₂O)₂].", "ωB97M-V": -0.83, "PBE0-D3(BJ)": -0.87, "r²SCAN-D4": -1.1}], "agreement": {"margin": 0.05, "all methods": {"on_each_member's_sign": {"agree": 3, "disagree": 0}, "on_each_pair's_order": {"agree": 3, "disagree": 0}}, "PBE0-D3(BJ) against ωB97M-V": {"on_each_member's_sign": {"agree": 3, "disagree": 0}, "on_each_pair's_order": {"agree": 3, "disagree": 0}, "mean_difference": -0.163, "mean_absolute_difference_as_percent_of_the_mean_size": 25.7, "mean_absolute_difference_in_changes_between_members_as_percent_of_their_mean_size": 11.4}, "r²SCAN-D4 against ωB97M-V": {"on_each_member's_sign": {"agree": 3, "disagree": 0}, "on_each_pair's_order": {"agree": 3, "disagree": 0}, "mean_difference": -0.477, "mean_absolute_difference_as_percent_of_the_mean_size": 74.9, "mean_absolute_difference_in_changes_between_members_as_percent_of_their_mean_size": 29.1}}}, {"quantity": "standard potential against the hydrogen electrode, in V, with no outer waters", "methods_and_checks": ["Single points in def2-TZVPD and SMD water, with any CCSD(T) in a local approximation (DLPNO) and near its basis limit, on B3LYP-D4's structures and vibrations of the lowest forms that a learned potential proposed, at 25 °C. Each species' form was chosen by ωB97M-V, allowing for outer waters, and so needn't be its lowest without them, or in another method. Against 76 potentials that were measured, or follow from measured constants, ωB97M-V's values with no outer waters were 0.47 V off on average (83% of their mean size), with a mean error of +0.43. The other methods' average misses were: PBE0-D3(BJ) 0.36, r²SCAN-D4 0.27, LC-ωPBE-D3(BJ) 0.44, CCSD(T) 0.29 (on 12). Between like-charged cases that differ only in the ion or the ligand, the 104 changes were off by 29% of their measured mean size, and 99% of the 83 of 0.2 V or more had the right sign. Within one oxidation state, the 46 changes were off by 18% of their measured mean size, and 100% of the 35 of 0.2 V or more had the right sign. The check of ωB97M-V, whose marks were 0.3 V, 50% and 85%, was missed."], "members": [{"member": "V", "note": "[VO(OH)₃] + H₂O + H⁺ + e⁻ ⇌ [VO(OH)₂(H₂O)₂].", "ωB97M-V": 0.53, "PBE0-D3(BJ)": 0.32, "r²SCAN-D4": -0.16, "LC-ωPBE-D3(BJ)": 0.48}, {"member": "Mo", "note": "[MoO(OH)₃(H₂O)] + H₂O + H⁺ + e⁻ ⇌ [Mo(OH)₄(H₂O)₂].", "PBE0-D3(BJ)": -0.55, "r²SCAN-D4": -0.76, "LC-ωPBE-D3(BJ)": -0.38}, {"member": "W", "note": "[WO(OH)₃(H₂O)₂] + H⁺ + e⁻ ⇌ [W(OH)₄(H₂O)₂].", "ωB97M-V": -0.85, "PBE0-D3(BJ)": -0.91, "r²SCAN-D4": -1.12, "LC-ωPBE-D3(BJ)": -0.8}]}]}